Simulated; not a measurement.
{"formula": "Ca2CrVO6", "space_group": "P2_1/c", "property": "relaxed structure and formation energy", "method": {"name": "r²SCAN+U (U = 1 eV on Cr and 1 eV on V)", "program": "dft", "known_error": "On oxides and halides with a U in our tests, it missed measured formation enthalpies by 0.03 eV per atom and volumes by 1% on average. Its competing phases and elements may have used one too. Put on one zero, their energies agreed within 0.13 meV per atom in nine of ten, but about one magnetic run in fifty ended in another state."}, "notes": ["A learned potential took the relaxation's first steps, and DFT finished it. No distortion of lower symmetry was looked for, except any that an order of spins or orbitals brings, so the crystal may be unstable against one.", "The hull is built from a list of measured and predicted phases of these elements, in the same method. Most of those were relaxed by a learned potential and then loosely by DFT, which in a few left the potential's cell as it was.", "The energies of the metals with a U, and of O₂, F₂ and Cl₂, each have a shift that is fitted to measured formation enthalpies.", "A label such as O1 counts that element's sites, in the structure's order.", "The formation energy is relative to fcc Ca, Cr's fitted energy, V's fitted energy and O₂'s fitted energy.", "Our list of phases has no other structure of this formula, so none was compared.", "In our tests on oxides, the gap in r²SCAN with a U missed measured ones by 0.5 eV on average, and was about as often too wide as too narrow.", "r²SCAN+U can choose the wrong magnetic order, or give one to a crystal that really has none."], "structure": {"cell": {"a": 5.29, "b": 5.354, "c": 9.18, "beta": 125.14}, "sites": [["Ca", "4e", 0.2569, 0.0397, 0.7495], ["Cr", "2a", 0, 0, 0], ["V", "2d", 0.5, 0, 0.5], ["O", "4e", 0.1872, 0.014, 0.2559], ["O", "4e", 0.2522, 0.7057, 0.0352], ["O", "4e", 0.332, 0.2174, 0.0364]], "relaxed_in": "r²SCAN+U (U = 1 eV on Cr and 1 eV on V)", "before_relaxation": {"source": "a calculated one from the Alexandria database", "space_group": "P2_1/c", "cell": {"a": 5.361, "b": 5.456, "c": 9.316, "beta": 125.1}, "sites": [["Ca", "4e", 0.2585, 0.0447, 0.7492], ["Cr", "2a", 0, 0, 0], ["V", "2d", 0.5, 0, 0.5], ["O", "4e", 0.18, 0.0187, 0.2571], ["O", "4e", 0.2546, 0.7027, 0.0391], ["O", "4e", 0.3405, 0.2164, 0.0415]]}}, "values": {"formation_energy_eV_per_atom": -2.863, "energy_above_hull_meV_per_atom": 41, "band_gap_eV": 0.98, "gap_is_direct": false, "least_direct_gap_eV": 1.16, "density_g_per_cm3": 4.36, "volume_Å3_per_atom": 10.63, "magnetic_order": "antiferromagnetic", "kind_of_order_is_decided_in_this_method": true, "net_moment_μB_per_formula_unit": 0.0, "dimensions_of_bonding": 3, "is_polar": false, "nearest_neighbours_Å": {"V–O": 1.87, "Cr–O": 1.96, "Ca–O": 2.34}, "neighbours": {"Ca": "10 O (8 at 2.34 to 2.61 and 2 at 2.98 to 2.99 Å) [2 more O at 3.19 Å]", "Cr": "6 O (2 at 1.96 and 4 at 1.97 Å) [CrO₆ octahedron]", "V": "6 O (2 at 1.87 and 4 at 1.88 Å) [VO₆ octahedron]", "O1": "1 V at 1.87 Å, 1 Cr at 1.96 Å (V–O–Cr 158°) and 4 Ca (2 at 2.34 to 2.42 and 2 at 2.98 to 2.99 Å)", "O2": "1 V at 1.88 Å, 1 Cr at 1.97 Å (V–O–Cr 156°) and 3 Ca (1 at 2.35, 1 at 2.57 and 1 at 2.60 Å)", "O3": "1 V at 1.88 Å, 1 Cr at 1.97 Å (V–O–Cr 156°) and 3 Ca (1 at 2.36, 1 at 2.56 and 1 at 2.61 Å)"}, "shortest_distances_of_other_pairs_Å": {"Ca–Cr": 3.1, "Ca–V": 3.1, "Ca–Ca": 3.71, "Cr–V": 3.75}, "lowest_mixture_of_other_formulas": [{"formula": "Ca10V6O25", "space_group": "P-6", "share_of_atoms": 0.512, "formation_energy_eV_per_atom": -3.032, "structure_is_from": "the Materials Project"}, {"formula": "CaCr2O4", "space_group": "Pnma", "share_of_atoms": 0.35, "formation_energy_eV_per_atom": -2.708, "structure_is_from": "the Materials Project"}, {"formula": "Ca2V2O7", "space_group": "P-1", "share_of_atoms": 0.138, "formation_energy_eV_per_atom": -2.925, "structure_is_from": "the Materials Project"}], "energy_above_that_mixture_meV_per_atom": 41}, "notes_on_the_results": {"notes": ["Through its 10 O, Ca shares faces with 2 Ca, 2 Cr and 2 V, edges with 4 Ca, 2 Cr and 2 V, and corners with 8 Ca. Through its 6 O, Cr shares faces with 4 Ca, edges with 4 Ca, and corners with 6 V. Through its 6 O, V shares faces with 4 Ca, edges with 4 Ca, and corners with 6 Cr.", "Occupations of the d shells' natural orbitals, out of 1 for each spin, with U = 1 eV on Cr and 1 eV on V: Cr, majority 0.96 × 2, 0.95, 0.31 × 2 and minority 0.25 × 2, 0.12 × 2, 0.11; V, majority 0.38, 0.37, 0.31, 0.29, 0.27 and minority 0.37 × 2, 0.30, 0.28, 0.25.", "The band gap is indirect, from the zone-boundary point k = (0.5, 0.5, 0) to Γ. The least direct gap lies at the zone-boundary point k = (0.5, 0.5, −0.5). Here k is in the reciprocal axes of the conventional cell."]}, "run_times": {"relaxation_and_ground_state": ["The learned potential PET-OMat, first guess at the structure, which DFT may not use (20 atoms): 14 s on 4 vCPUs (Intel Xeon).", "r²SCAN+U single point, 2 runs (20 atoms): 20 s (96 k-points, light settings) and 26 s (48 k-points, spin-polarised) on 4 vCPUs (AMD EPYC).", "r²SCAN+U single point, 13 runs (spin-polarised): from 11 s (20 atoms, 96 k-points, light settings) to 36 s (20 atoms, 200 k-points) on 16 vCPUs (AMD EPYC), summing to 4.8 min.", "r²SCAN+U relaxation, 3 runs (20 atoms, spin-polarised): from 14 s (48 k-points, 5 steps) to 49 s (96 k-points, 5 steps) on 16 vCPUs (AMD EPYC), summing to 80 s.", "r²SCAN+U single point with band energies, 2 runs (20 atoms, 200 k-points, spin-polarised): 36 s (bands at 36 k-points) and 58 s (bands at 295 k-points) on 16 vCPUs (AMD EPYC).", "Together these used 2.1 vCPU-hours."]}}